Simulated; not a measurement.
{"formula": "Cr4Mn2Zn3C3", "space_group": "C2/c", "property": "plasma frequency and Fermi velocity", "method": {"name": "r²SCAN", "program": "The DFT code and BoltzTraP2 26.3.1", "known_error": "In our tests on 28 metals, its plasma frequencies missed the measured ones by 13% in the median and were mostly too high, most of all in the magnets Fe and FeSn, at 1.7 and 2.6 times the measured."}, "notes": ["BoltzTraP2 interpolated the bands from 1587 irreducible k-points. The sums over the Fermi surface are at 300 K, without spin–orbit coupling. The plasma frequency is Drude's, unscreened. All electrons are taken to have one mean free path λ, which isn't calculated. Correlations that make electrons heavier are left out.", "These are the figures of the magnetic order that is given, and can change much with that order.", "The remaining notes are on the crystal's structure and ground state.", "r²SCAN puts the magnetic metals Cr, Fe and Co too low in energy beside many of their compounds, so one that has been made can seem unstable, most of all where that element is among its competing phases.", "A non-collinear magnetic order, of which none was calculated, may be lower.", "r²SCAN can give a metal moments that are too large, or that the real one lacks, and can choose the wrong order."], "caution": "The crystal's structure or ground state is in some doubt; see the notes after the results.", "values": {"plasma_frequency_eV": 1.86, "rms_fermi_velocity_1e5_m_per_s": 1.86, "resistivity_times_mean_free_path_1e-16_ohm_m2": 31.7, "lowest_plasma_frequency_eV": 0.92, "highest_plasma_frequency_eV": 2.21, "resistivity_times_mean_free_path_along_best_axis_1e-16_ohm_m2": 23.5, "resistivity_times_mean_free_path_along_worst_axis_1e-16_ohm_m2": 80.1, "spin_polarisation_of_current_percent": -20}, "structure": {"cell": {"a": 8.697, "b": 5.006, "c": 13.242, "beta": 102.68}, "sites": [["Cr", "8f", 0.1107, 0.0858, 0.0818], ["Cr", "8f", 0.2239, 0.0826, 0.4182], ["Mn", "8f", 0.0528, 0.4178, 0.9123], ["Zn", "4e", 0, 0.92, 0.25], ["Zn", "8f", 0.1687, 0.4151, 0.2505], ["C", "4c", 0.25, 0.25, 0], ["C", "8f", 0.0832, 0.2502, 0.4999]], "relaxed_in": "r²SCAN", "starting_structure": "a calculated one from the Open Quantum Materials Database"}, "ground_state": {"method": "r²SCAN", "program": "dft", "energy_above_hull_meV_per_atom": 50, "magnetic_order": "ferrimagnetic"}, "notes_on_the_results": {"notes": ["The plasma frequency is 2.21 eV along b, 2.16 at 2° from a and 0.92 at 2° from the normal to the ab plane, with a root mean square of 1.86.", "The resistivity times λ is 23.5 × 10⁻¹⁶ Ω m² along b, 25.2 at 3° from a and 80.1 at 3° from the normal to the ab plane, with a harmonic mean of 31.7.", "The mean plasma frequency is 1.18 eV for the majority spin and 1.44 eV for the minority spin, which add in squares. In these sums the two spins have 0.36 and 0.09 states per eV and atom, with root-mean-square velocities of 1.32 and 3.17 × 10⁵ m/s. With one relaxation time, the current's spin polarisation is 20%, in favour of the minority spin.", "The remaining notes are on the crystal's structure and ground state.", "In its magnetic order, a distortion shifts atoms by up to 0.04 Å, which is averaged out in the structure that is given."]}, "run_times": {"this_property": ["r²SCAN single point with band energies, 12 runs (24 atoms, 300 k-points, spin-polarised): from 2.6 min (bands at 318 k-points) to 5.6 min (bands at 320 k-points) on 16 vCPUs, summing to 54 min.", "BoltzTraP2, band interpolation and Boltzmann transport, 4 runs (24 atoms): from 6 s (18 bands, 70 irreducible k-points) to 22 s (19 bands, 1,587 irreducible k-points) on 4 vCPUs (AMD EPYC), summing to 42 s.", "Together these used 15 vCPU-hours."]}}